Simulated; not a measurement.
{"step": "Rh(EtCp)(CO)* → Rh(EtCp)* + CO*", "abbreviations": {"EtCp": "ethylcyclopentadienyl, C7H9"}, "face": "Rh(111)", "about": "Part of a network of reactions for the thermal atomic layer deposition of Rh on itself. The slab was cut from the crystal at rev-vdW-DF2's lattice (a = 3.811 Å), and is 6.6 Å thick, with its lowest 50% of atoms held. In rev-vdW-DF2's tests of this slab with Cl, CO and an adatom, a finer k-mesh than the energies' moved an energy of adsorption by up to 0.01 eV (0.6%), a wider cell (where the site was the same) by 0.04 eV (2.1%), and more held layers by 0.06 eV (3.0%), where the percentages are of those energies' mean size. The clean slab has no moment in rev-vdW-DF2, but r²SCAN+rVV10 has a magnetic state that is 3 meV an atom lower, which isn't used.", "method": "Plane-wave PAW DFT in our DFT code. rev-vdW-DF2 made the structures and vibrations, from starts that learned potentials proposed, and r²SCAN+rVV10, optB88-vdW and RPBE are single points on those structures. optB88-vdW is close kin to rev-vdW-DF2, so their agreement shows little, and RPBE has no dispersion, so it binds large fragments too weakly. A star marks what is adsorbed. Each fragment is alone in its cell on a clean face, where a film that grows is crowded and rough. Energies are electronic, with no zero-point energy unless they say so. The slab is Rh100, with its lowest 50 atoms held, in a cell of 1.57 nm² by 25 Å, with a dipole correction. Its k-mesh is 2×2 shifted for structures and 3×3 for energies, which are extrapolated from a Gaussian smearing of 0.2 eV. Each energy had a search for lower electronic states. rev-vdW-DF2's also tested for a magnet, and the other methods have spin only where it found one. Wavenumbers are with the slab held still, so by the reduced mass the stretch of a bond to one of its atoms is too low, by up to about half where that atom is much the lighter. Reactants and products are each at their lowest found, and apart, from runs that aren't among those timed here. Atoms count as bonded within 1.22 times the sum of their covalent radii plus 0.1 Å, and hollows of different stacking aren't told apart.", "search": "The learned potential PET-MAD began 18 scans and 40 guesses with the bonds half made, and refined the lowest, which it also tried at 24 other places. Another learned potential climbed from 32 copies of the lowest tops. DFT tried 3 of the lowest paths, and a lower one may exist. Moves between sites and conformers are taken to be faster than the step. One calculator jumped between all these structures, which is the likely cause of any warning on its trajectory's energy.", "known_errors": ["Against 15 barriers of small molecules on Ru, Rh, Ir and NiAl, derived from measurements (three are those of functionals that match molecular beams, one of them RPBE), the mean absolute error was 0.41 eV (46% of the mean size) in rev-vdW-DF2, 0.50 (55%) in r²SCAN+rVV10, 0.35 (39%) in optB88-vdW and 0.16 (18%) in RPBE. On average rev-vdW-DF2 put the 7 from the gas 0.56 eV (77%) too low, the 5 splittings on the surface 0.29 eV (31%) too low and the 3 recombinations 0.28 eV (22%) too high. In rev-vdW-DF2, 29 differences between them of over 0.2 eV (0.87 on average) were 58% off, and 86% had the right sign. So rev-vdW-DF2 missed our pass mark (0.2 eV and 25%, with differences under 50% off and 85% right in sign). RPBE met it. Trends between faces are barely tested. No measured case had a halogen, a precursor or a large ligand, or was on Mo or a silicide.", "In all 26 whole reactions that were checked against tabulated enthalpies (of metal halides, carbonyls and RuO₄), all four methods put the way from the gaseous precursor to the film too far uphill, by a mean 1.6 to 1.9 eV a molecule (47% to 57% of the mean size). Their spread doesn't show this error, and how it's shared among the steps is unknown.", "A random 162 steps were searched again on PET-MAD alone, about three times as hard and from another seed. In rev-vdW-DF2 its top was over 0.1 eV lower (about 14% of a typical barrier) in 24, and that much higher in 11. Only 10 of the lower ones were converged saddles that lead to the products, and those were at most 0.5 eV lower.", "As a test of the program alone, VASP made r²SCAN+rVV10 single points on the same structures for 1099 steps of smaller fragments without spin. Its barriers differed from our DFT code's by a mean 0.004 eV (0.6% of their mean size), and by at most 0.03."], "outcome": "The top is a saddle that was converged on DFT's forces, with a negative curvature along its mode. DFT relaxations from its two sides gave the structures before and after it. Those could stop at 0.05 eV/Å, so either may be a shelf and no true minimum.", "top_above_the_reactants_eV": {"rev-vdW-DF2": 0.11, "r²SCAN+rVV10": 0.08, "optB88-vdW": 0.1, "RPBE": 0.06, "range": "0.05 eV, of values near zero (0.03 eV without RPBE)"}, "reaction_energy_eV": {"rev-vdW-DF2": -0.06, "r²SCAN+rVV10": -0.08, "optB88-vdW": -0.01, "RPBE": -0.15, "range": "0.14 eV, of values near zero (0.07 eV without RPBE)", "signs": "too near zero to tell"}, "rates": {"about": "By transition-state theory, at kT/h over the highest in free energy of the top and the two sides, with no tunnelling, diffusion or count of equivalent paths. Where two fragments meet, a constant is per site, and is to be multiplied by both coverages. The adsorbate's atoms vibrate harmonically on a rigid slab, with imaginary modes and those under 50 cm⁻¹ raised to that, which understates the entropy of what is loosely bound.", "°C": [200, 300, 400], "forward": {"rev-vdW-DF2_zero_point_change_to_the_top_eV": -0.01, "rev-vdW-DF2_prefactor_over_the_top_at_300_°C_per_s": "4.4e+12", "log10_rate_constant_per_s": {"rev-vdW-DF2": [11.5, 11.7, 11.9], "r²SCAN+rVV10": [11.8, 12.0, 12.1], "optB88-vdW": [11.6, 11.8, 12.0], "RPBE": [12.0, 12.1, 12.2], "range": [0.5, 0.4, 0.3], "range_without_RPBE": [0.3, 0.3, 0.2]}}, "backward": {"rev-vdW-DF2_zero_point_change_to_the_top_eV": 0.01, "rev-vdW-DF2_prefactor_over_the_top_at_300_°C_per_s": "3.1e+12", "log10_rate_constant_per_s": {"rev-vdW-DF2": [10.6, 10.9, 11.2], "r²SCAN+rVV10": [10.7, 11.0, 11.2], "optB88-vdW": [11.2, 11.4, 11.6], "RPBE": [10.1, 10.5, 10.8], "range": [1.1, 0.9, 0.8], "range_without_RPBE": [0.6, 0.5, 0.4]}}}, "in_rev-vdW-DF2": {"apart": {"Rh(EtCp)(CO)*": "Rh to 3 Rh; C to 1 Rh", "Rh(EtCp)*": "Rh to 3 Rh", "CO*": "C to 3 Rh"}, "along_the_path": {"before": {"eV_against_the_top_on_the_structures_mesh": -0.12, "parting_Rh1–C18_Å": 2.07, "bonded": "Rh to 3 Rh; C to 1 Rh"}, "top": {"eV_against_the_top_on_the_structures_mesh": 0.0, "parting_Rh1–C18_Å": 2.71, "bonded": "Rh to 4 Rh; C to 1 Rh"}, "after": {"eV_against_the_top_on_the_structures_mesh": -0.01, "parting_Rh1–C18_Å": 3.09, "bonded": "Rh to 4 Rh; C to 1 Rh"}}, "at_the_top": {"bonds_to_the_slab_Å": {"Rh1–Rh(s)": [2.51, 2.51, 2.89, 3.08], "C18–Rh(s)": [1.84]}, "own_bonds_Å": {"C2–C6": 1.52, "Rh1–C9": 2.22, "C6–C9": 1.5, "Rh1–C10": 2.16, "C9–C10": 1.45, "Rh1–C12": 2.2, "C10–C12": 1.44, "Rh1–C14": 2.21, "C12–C14": 1.42, "Rh1–C16": 2.22, "C9–C16": 1.43, "C14–C16": 1.44, "C18–O19": 1.17}, "bader_charge_e": 0.15, "bader_charges_e": {"Rh1": 0.29, "C2": 0.02, "C6": 0.06, "C9": -0.05, "C10": -0.1, "C12": -0.07, "C14": -0.07, "C16": -0.08, "C18": 0.91, "O19": -1.12}, "work_function_eV": {"clean": 5.42, "with_it": 4.63}, "d_band_centre_of_the_bonded_atoms_when_clean_eV": -1.77, "largest_move_of_a_slab_atom_Å": 0.29, "wavenumbers_cm-1": "51i 36 44 51 53 87 107 111 145 160 224 253 305 329 337 365 399 426 460 541 557 613 747 799 802 829 855 881 889 971 998 1024 1043 1046 1051 1174 1211 1235 1290 1331 1354 1366 1371 1391 1431 1442 1455 1922 2813 2897 2913 2980 3015 3101 3142 3148 3158", "structure_Å": "Rh1 0.00 0.00 2.06; C2 2.27 -2.92 3.52; H3 3.16 -3.55 3.40; H4 1.78 -3.21 4.46; H5 1.58 -3.16 2.69; C6 2.65 -1.44 3.50; H7 3.21 -1.21 2.57; H8 3.36 -1.23 4.33; C9 1.50 -0.49 3.62; C10 1.54 0.91 3.27; H11 2.40 1.44 2.87; C12 0.27 1.51 3.63; H13 0.00 2.55 3.49; C14 -0.56 0.48 4.14; H15 -1.59 0.59 4.47; C16 0.19 -0.75 4.14; H17 -0.19 -1.72 4.46; C18 -2.35 -1.36 2.08; O19 -2.74 -1.60 3.15; Rh(s) -1.98 -1.13 0.29; Rh(s) 0.74 -1.21 -0.01; Rh(s) -0.69 1.27 0.00; Rh(s) 2.01 1.17 0.04"}}, "notes": ["Whatever has over nine atoms other than H is in a wider cell than the rest. Each energy is taken against its own cell's clean slab."], "run_times": ["a search for a fragment's poses with the learned potential PET-MAD (119 atoms): 3,296 s on 16 vCPUs (Intel Xeon).", "a search for a step's saddles with the learned potential PET-MAD (119 atoms): 1,148 s on 16 vCPUs (AMD EPYC).", "rev-vdW-DF2 search for a saddle and its ends in our DFT code, with the learned potential PET-MAD choosing the steps (119 atoms): 2,789 s on 16 vCPUs (Intel Xeon).", "rev-vdW-DF2 relaxation of a slab in our DFT code (100 atoms): 59 s on 16 vCPUs (AMD EPYC).", "rev-vdW-DF2 single point on a slab in our DFT code, with a search for lower electronic states, 3 runs (100 to 119 atoms): 37 to 951 s each on 16 vCPUs (AMD EPYC).", "r²SCAN+rVV10 single point on a slab in our DFT code, with a search for lower electronic states, 2 runs (100 to 119 atoms): 352 to 394 s each on 16 vCPUs (AMD EPYC).", "optB88-vdW single point on a slab in our DFT code, with a search for lower electronic states, 2 runs (100 to 119 atoms): 75 to 187 s each on 16 vCPUs (AMD EPYC, Intel Xeon).", "RPBE single point on a slab in our DFT code, with a search for lower electronic states, 2 runs (100 to 119 atoms): 57 to 92 s each on 16 vCPUs (AMD EPYC).", "searches for saddles and their ends with a learned potential, and not DFT (119 atoms): 20 s on one shared H100.", "rev-vdW-DF2 force constants of an adsorbate by finite differences in our DFT code, 4 runs (119 atoms): 786 to 2,908 s each on 16 vCPUs (AMD EPYC, Intel Xeon)."]}